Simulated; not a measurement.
{"formula": "FeSi2", "space_group": "Cmce", "property": "a calculation that gave no result", "of": {"calculation": "a core-hole calculation", "settings": {"element": "Fe", "functional": "hse06"}}, "method": {"name": "a core-hole calculation in HSE06, for the crystal as relaxed in r²SCAN", "program": "dft"}, "notes": ["The remaining notes are on the crystal's structure and ground state.", "In an intermetallic compound, boride, carbide or silicide of a transition metal, the gap in r²SCAN can be too wide as well as too narrow."], "structure": {"cell": {"a": 9.815, "b": 7.704, "c": 7.755}, "sites": [["Fe", "8d", 0.2168, 0, 0], ["Fe", "8f", 0, 0.1932, 0.1878], ["Si", "16g", 0.1267, 0.0444, 0.727], ["Si", "16g", 0.1282, 0.2265, 0.4506]], "relaxed_in": "r²SCAN", "starting_structure": "a measured one from the Crystallography Open Database"}, "ground_state": {"method": "r²SCAN", "program": "dft", "energy_above_hull_meV_per_atom": 0, "magnetic_order": "none"}, "notes_on_the_results": {"notes": ["The DFT code gave no binding energy, since with the hole the supercell's moments or occupations changed by more than it allows for a hole."]}, "run_times": {"this_calculation": ["HSE06 single point (24 atoms, 32 k-points): 25 s on 16 vCPUs (AMD EPYC).", "r²SCAN DFPT permittivity and Born charges with their ground state (24 atoms, 128 k-points, further k-points of its own for the field's response): 60 s on 16 vCPUs (AMD EPYC).", "pydefect, image-charge correction: 2 s on 4 vCPUs (AMD EPYC).", "HSE06 ΔSCF core-level binding energy from a ground state and a spin-polarised core-hole run, with its final state rejected (96 atoms, 2×2×2 k-mesh): 3.6 h on 32 vCPUs (AMD EPYC).", "Together these used 117 vCPU-hours."]}}